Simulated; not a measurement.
{"formula": "FeNi6Sb", "space_group": "P-6m2", "property": "magnetocrystalline anisotropy and orbital moments", "method": {"name": "r²SCAN with spin–orbit coupling, in the projected form, by second variation, summed by tetrahedra", "program": "dft", "known_error": "On 20 ferromagnetic metals in our tests, given their measured structures and orders, it had the measured easy direction for 16 and the anisotropy constant within a factor of two for 10, but another order can reverse its sign. r²SCAN has no unique form for spins that can tilt. On 60 random magnets with small cells, in the DFT code but with smearing, older PAW data and coarser k-meshes, the spin–orbit part in its multicollinear form, which we trust less, differed from the projected form's by a median of 21%, and had the other sign for 6. In the projected form, second variation came within 10% of self-consistent runs for 56 of the 58 of those that had both."}, "notes": ["The anisotropy is for 0 K, and includes the dipolar energy. We haven't tested the orbital moments against measurements.", "An element's sites are numbered as they come in the structure.", "The remaining notes are on the crystal's structure and ground state.", "r²SCAN puts the magnetic metals Cr, Fe and Co too low in energy beside many of their compounds, so one that has been made can seem unstable, most of all where that element is among its competing phases.", "r²SCAN can give a metal moments that are too large, or that the real one lacks, and can choose the wrong order."], "caution": "Some of these results are doubtful; see the notes after them.", "values": {"anisotropy_constant_MJ_per_m3": 0.044, "anisotropy_energy_meV_per_magnetic_atom": 0.0064, "easy_axis": "c", "direction_is_clear_of_the_k_point_error": false, "spin_magnetisation_T": 0.75, "orbital_moments_μB": {"spins along c": {"Fe": 0.055, "Ni1": 0.035, "Ni2": 0.032, "Sb": -0.001}, "spins along a": {"Fe": 0.064, "Ni1": 0.035, "Ni2": 0.034, "Sb": -0.002}}}, "structure": {"cell": {"a": 5.117, "c": 4.141}, "sites": [["Fe", "1a", 0, 0, 0], ["Ni", "3j", 0.5075, 0.4925, 0], ["Ni", "3k", 0.8319, 0.1681, 0.5], ["Sb", "1d", "1/3", "2/3", 0.5]], "relaxed_in": "r²SCAN", "starting_structure": "a calculated one from the Alexandria database"}, "ground_state": {"method": "r²SCAN", "program": "dft", "energy_above_hull_meV_per_atom": 79, "magnetic_order": "ferromagnetic"}, "notes_on_the_results": {"notes": ["Spin–orbit coupling is added to the collinear state by second variation. In r²SCAN the spin moments within atomic spheres are Fe 3.29, Ni1 0.54, Ni2 0.51 μB. The magnetic atoms are taken to be those of Fe and Ni1.", "The easy axis comes out as c. Spins at right angles to it, along a, cost 0.0064 meV per magnetic atom more, so K = 0.044 MJ/m³, to within about 0.040 from the k-points and how they are summed. K is too near its error, so which direction is easier isn't settled.", "In meV per magnetic atom, the energy along a less that along c is made of +0.0172 from spin–orbit coupling in second variation with smearing, −0.0117 from removing the smearing and +0.0010 from the dipolar fields between the atoms (without a sample's shape). Half the change in each element's spin–orbit energy is Fe −0.0357, Ni +0.0846, Sb −0.0339. That splits what two elements cause together equally between them, and would add up to the first part if second order were exact. The shares leave out what removing the smearing adds, so they are at best a rough guide to which element causes the anisotropy.", "Orbital moments are means over a site's atoms, projected on orthogonalised (Löwdin) atomic orbitals, in second variation, and positive where parallel to the atom's spin.", "The anisotropy field 2|K|/M would be 0.147 T and the hardness 0.31, but no field, magnetic hardness or energy product is given as a value, since K's sign isn't settled.", "The elements' parts nearly cancel, so second variation may be far off a self-consistent result.", "The dipolar part is summed over the spin density of the run without spin–orbit coupling. It leaves out each atom's field on itself, taking an atom to be all the points that lie nearest to it.", "In its projected form, r²SCAN sees the spin density only along the direction that is being tested, so a tilt of the spins away from that direction has no exchange field.", "The finest k-mesh has 4,608 points. The directions' energies are summed on it by tetrahedra, which have no smearing but converge more slowly with the k-mesh. The density, the spin and orbital moments and the elements' shares have a Gaussian smearing of 0.1 eV. The PAW data and the cutoff, of 561 eV, are the defaults of the DFT code.", "The remaining notes are on the crystal's structure and ground state.", "Another structure of this formula, one from Alexandria in space group P4/mmm, lies 43 meV per atom below the crystal."]}, "run_times": {"this_property": ["r²SCAN single point (8 atoms, 576 k-points, spin-polarised): 47 s on 4 vCPUs (Intel Xeon).", "NumPy and SciPy, dipolar sum over the spin density: 6 s on 4 vCPUs (Intel Xeon).", "r²SCAN single point with force-theorem magnetic anisotropy, continued from the converged state (8 atoms, 576 k-points, 4,608-point k-mesh for the non-self-consistent bands, spin-polarised): 7.6 min on 4 vCPUs (Intel Xeon).", "Together these used 34 vCPU-minutes."]}}